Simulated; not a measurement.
{"formula": "MgInCr4Se8", "space_group": "F-43m", "property": "relaxed structure and formation energy", "method": {"name": "r²SCAN", "program": "dft", "known_error": "On magnetic metals in our tests, it missed measured formation enthalpies by 0.08 eV per atom and volumes by 2% on average. Its competing phases and elements may have used any of our builds. Put on one zero, their energies agreed within 0.13 meV per atom in nine of ten, but about one magnetic run in fifty ended in another state."}, "notes": ["A learned potential took the relaxation's first steps, and DFT finished it. No distortion of lower symmetry was looked for, except any that an order of spins or orbitals brings, so the crystal may be unstable against one.", "The hull is built from a list of measured and predicted phases of these elements, in the same method. Most of those were relaxed by a learned potential and then loosely by DFT, which in a few left the potential's cell as it was.", "In our tests the cohesive energies of 22 transition metals missed by 0.4 eV per atom on average, and a compound carries its elements' errors in proportion.", "The states at the Fermi level are averaged over about 0.1 eV.", "A label such as Se1 counts that element's sites, in the structure's order.", "Our list of phases has no other structure of this formula, so none was compared.", "Without a U, r²SCAN can turn an insulating sulfide or selenide with moments into a metal, as r²SCAN did GaV₄S₈ in our tests, though most such metals had no gap in HSE06 either.", "r²SCAN can give a metal moments that are too large, or that the real one lacks, and can choose the wrong order."], "values": {"formation_energy_eV_per_atom": -0.899, "energy_above_hull_meV_per_atom": 12, "cohesive_energy_eV_per_atom": 3.63, "band_gap_eV": 0.0, "states_at_fermi_level_per_eV_per_atom": 0.43, "unenhanced_sommerfeld_coefficient_mJ_per_K2_per_mol_of_atoms": 1.0, "density_g_per_cm3": 5.13, "volume_Å3_per_atom": 22.61, "magnetic_order": "ferromagnetic", "kind_of_order_is_decided_in_this_method": true, "net_moment_μB_per_formula_unit": 12.78, "dimensions_of_bonding": 3, "is_polar": false, "nearest_neighbours_Å": {"Cr–Se": 2.55, "Mg–Se": 2.56, "In–Se": 2.62}, "neighbours": {"Mg": "4 Se at 2.56 Å [MgSe₄ tetrahedron]", "In": "4 Se at 2.62 Å [InSe₄ tetrahedron]", "Cr": "6 Se (3 at 2.55 and 3 at 2.59 Å) [CrSe₆ octahedron, angles 81 to 96°]", "Se1": "3 Cr at 2.59 Å and 1 In at 2.62 Å", "Se2": "3 Cr at 2.55 Å and 1 Mg at 2.56 Å"}, "shortest_distances_of_other_pairs_Å": {"Cr–Cr": 3.74}, "lowest_mixture_of_other_formulas": [{"formula": "MgCr2Se4", "space_group": "Fd-3m", "share_of_atoms": 0.5, "formation_energy_eV_per_atom": -1.033, "structure_is_from": "the Materials Project"}, {"formula": "Cr2Se3", "space_group": "R-3", "share_of_atoms": 0.357, "formation_energy_eV_per_atom": -0.834, "structure_is_from": "the Materials Project"}, {"formula": "InSe", "space_group": "P6_3/mmc", "share_of_atoms": 0.143, "formation_energy_eV_per_atom": -0.682, "structure_is_from": "the Materials Project"}], "energy_above_that_mixture_meV_per_atom": 12}, "structure": {"cell": {"a": 10.819}, "sites": [["Mg", "4a", 0, 0, 0], ["In", "4c", 0.25, 0.25, 0.25], ["Cr", "16e", 0.6277, 0.6277, 0.6277], ["Se", "16e", 0.3897, 0.3897, 0.3897], ["Se", "16e", 0.8633, 0.8633, 0.8633]], "relaxed_in": "r²SCAN", "before_relaxation": {"source": "a guess, made by putting other elements into another crystal's structure, and relaxing or resizing it with learned potentials", "space_group": "F-43m", "cell": {"a": 10.805}, "sites": [["Mg", "4a", 0, 0, 0], ["In", "4c", 0.25, 0.25, 0.25], ["Cr", "16e", 0.6277, 0.6277, 0.6277], ["Se", "16e", 0.3897, 0.3897, 0.3897], ["Se", "16e", 0.8628, 0.8628, 0.8628]]}}, "notes_on_the_results": {"notes": ["Through its 4 Se, Mg shares corners with 12 Cr. Through its 4 Se, In shares corners with 12 Cr. Through its 6 Se, Cr shares edges with 6 Cr, and corners with 3 Mg and 3 In.", "The formation energy is relative to hcp Mg, tetragonal In, antiferromagnetic bcc Cr and trigonal Se.", "The relaxed crystal is itself among the listed phases, one built by analogy with a form of AgInCr₄Se₈.", "Its Fermi level lies about 0.8 eV above a gap of about 0.6 eV, with 1 electron between them for every 14 atoms."]}, "run_times": {"relaxation_and_ground_state": ["The learned potential PET-OMat, first guess at the structure, which DFT may not use (14 atoms): 6 s on 4 vCPUs (AMD EPYC).", "r²SCAN single point, 3 runs (14 atoms, spin-polarised): from 15 s (3×3×3 k-mesh) to 30 s (6×6×6 k-mesh, light settings) on 4 vCPUs (AMD EPYC), summing to 69 s.", "r²SCAN single point, 8 runs (spin-polarised): from 13 s (14 atoms, 5×5×5 k-mesh, light settings) to 51 s (28 atoms, 256 k-points) on 16 vCPUs (AMD EPYC), summing to 3.6 min.", "r²SCAN relaxation, 2 runs (spin-polarised): 17 s (14 atoms, 5×5×5 k-mesh, 5 steps) and 27 s (28 atoms, 64 k-points, 4 steps) on 16 vCPUs (AMD EPYC).", "r²SCAN single point with band energies (14 atoms, 8×8×8 k-mesh, bands at 47 k-points, spin-polarised): 43 s on 16 vCPUs (AMD EPYC).", "Together these used 86 vCPU-minutes."]}}